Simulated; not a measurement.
{"formula": "BaIr2O6", "space_group": "P-31m", "property": "magnetic moments under pressure", "method": {"name": "r²SCAN, from cells of slightly less and more volume with the shape and atoms relaxed, at 0 K", "program": "dft", "known_error": "In our tests of r²SCAN on three strongly magnetic metals, the net moment's fall with pressure was within 12% of the measured one in two of them, but three times too small in YFe₂, and in 29 crystals whose d ln m/d ln V was 1 or more, another meta-GGA found no magnetic order in half, and typically differed by a factor of two in the rest."}, "notes": ["The values leave out spin–orbit coupling.", "The remaining notes are on the crystal's structure and ground state.", "Without a U, r²SCAN can turn an insulating oxide or halide with moments into a metal.", "r²SCAN can give a metal moments that are too large, or that the real one lacks, and can choose the wrong order."], "caution": "The crystal's structure or ground state is in some doubt; see the notes after the results.", "values": {"log_moment_slope_with_log_volume": 1.51, "hydrostatic_bulk_modulus_GPa": 81.7}, "structure": {"cell": {"a": 5.315, "c": 5.557}, "sites": [["Ba", "1a", 0, 0, 0], ["Ir", "2d", "1/3", "2/3", 0.5], ["O", "6k", 0.3948, 0, 0.3066]], "relaxed_in": "r²SCAN", "starting_structure": "a calculated one from the Open Quantum Materials Database"}, "ground_state": {"method": "r²SCAN", "program": "dft", "energy_above_hull_meV_per_atom": 20, "magnetic_order": "antiferromagnetic"}, "notes_on_the_results": {"notes": ["With 2% less and more volume (steps of 0.02 in ln V), and the shape and atoms relaxed, in the same magnetic order, the pressure changes by +1.69 and −1.58 GPa, which is a bulk modulus of 81.7 GPa. Each 1% of volume changes a by 0.13% and c by 0.75%.", "The integral of the spin density's size, which is 0.15 μB per atom, changes by −3.22% when squeezed and by +2.83% when stretched, so d ln m/d ln V is 1.51.", "The remaining notes are on the crystal's structure and ground state.", "Spin–orbit coupling takes the ground state's density of states at the Fermi level from 0.10 to 0.03 per eV per atom.", "The moments vanish in a run with spin–orbit coupling, so the magnetic order that is given may exist only without it."]}, "run_times": {"this_property": ["r²SCAN relaxation in a fixed cell, 5 runs (18 atoms, 500 k-points, spin-polarised): from 19 s (1 step) to 1.7 min (3 steps) on 16 vCPUs, summing to 4.6 min."]}}